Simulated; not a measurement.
{"formula": "Mn3NiAl4", "space_group": "Pmmm", "property": "magnetic ground state among collinear orders", "method": {"name": "r²SCAN", "program": "dft", "known_error": "On metals of V to Ni other than oxides and halides in our tests, it told rightly whether a magnet has a net moment or is an antiferromagnet in 82 of 96, made strong magnets' net moments 14% too large on average, and gave moments to 13 of 22 that have no magnetic order. Its competing phases and elements may have used any of our builds. Put on one zero, their energies agreed within 0.13 meV per atom in nine of ten, but about one magnetic run in fifty ended in another state."}, "notes": ["The moments are spins alone, and a site's is that within a sphere whose radius is about 0.4 of its atom's shortest bond.", "A label such as Mn1 counts that element's sites, in the structure's order.", "Plain r²SCAN's moments in the antiferromagnetic metals that we tested were about right where the measured ones are large, but 1 to 2 μB too high where those are about 2 μB or less. Plain r²SCAN also gives moments, small or large, to many metals that have no magnetic order.", "r²SCAN's large moments on Mn made several metals' volumes over 5% too large in our tests."], "caution": "Some of these results are doubtful; see the notes after them.", "structure": {"cell": {"a": 3.333, "b": 3.968, "c": 7.968}, "sites": [["Mn", "1a", 0, 0, 0], ["Mn", "2r", 0, 0.5, 0.2504], ["Ni", "1c", 0, 0, 0.5], ["Al", "1f", 0.5, 0.5, 0], ["Al", "1h", 0.5, 0.5, 0.5], ["Al", "2s", 0.5, 0, 0.2572]], "relaxed_in": "r²SCAN", "starting_structure": "a calculated one from the Alexandria database"}, "values": {"magnetic_order": "antiferromagnetic", "kind_of_order_is_decided_in_this_method": true, "net_moment_μB_per_formula_unit": 0.0, "site_moments_μB": {"Mn1": [3.04, -3.04], "Mn2": [2.97, -2.97], "Ni": [0.33, -0.33]}, "list_of_orders": [{"order": "the ground state's order (spins opposed in none of the Mn1–Mn2 pairs at 2.81 Å, all of the Mn1–Mn1 pairs at 3.33 Å and none of the Mn2–Mn2 pairs at 3.98 Å)", "energy_meV_per_magnetic_atom": -41}, {"order": "parallel spins", "energy_meV_per_magnetic_atom": 0}, {"order": "spins opposed in none of the Mn1–Mn2 pairs at 2.81 Å, all of the Mn1–Mn1 pairs at 3.33 Å and 1/4 of the Mn2–Mn2 pairs at 3.98 Å", "energy_meV_per_magnetic_atom": 7.3}, {"order": "spins opposed in all of the Mn1–Mn2 pairs at 2.81 Å, none of the Mn1–Mn1 pairs at 3.33 Å and none of the Mn2–Mn2 pairs at 3.98 Å", "energy_meV_per_magnetic_atom": 23}]}, "ground_state": {"method": "r²SCAN", "program": "dft", "energy_above_hull_meV_per_atom": 43}, "notes_on_the_results": {"notes": ["By their coarse meshes of k-points, the list's energies can be several meV off.", "Another structure of this formula, one built by analogy with a form of Fe₃NiAl₄, in space group P4/mmm, lies 38 meV per atom below the crystal.", "Spins are parallel out to 2.81 Å, and opposed in all of the Mn1–Mn1 pairs at 3.33 Å and in all of the Mn2–Mn2 pairs at 3.33 Å. The spins form alternating (100) layers, 3.3 Å apart.", "This is the lowest state found from 31 collinear starts. The list's distances and energies, per Mn, are from rougher runs with fewer k-points, on one structure close to the final one. With the two compared states relaxed and with the full k-points, this state lies 18.9 meV per Mn below parallel spins. The list leaves out further states, from +21 up."]}}